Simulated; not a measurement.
{"formula": "KFe(SO4)2", "space_group": "C2/m", "property": "lattice thermal conductivity", "of": {"temperature_K": 300}, "method": {"name": "the phonons' Boltzmann equation by relaxation times, with three-phonon and isotope scattering but none by spins, and wave-like tunnelling between branches, on forces from r²SCAN+U", "program": "The DFT code and phono3py 4.13, with our own scripts for the force constants", "known_error": "In our tests near 300 K, some in PBEsol, crystals that were too anharmonic for this method or had imaginary modes came out at 0.3 to 4 times the measured value."}, "notes": ["An element's sites are numbered in the order in which the structure lists them.", "Wavevectors q are in the reciprocal axes of the conventional cell.", "The remaining notes are on the crystal's structure and ground state.", "In our tests on oxides, the gap in r²SCAN with a U missed measured ones by 0.5 eV on average, and was about as often too wide as too narrow.", "r²SCAN+U can choose the wrong magnetic order, or give one to a crystal that really has none."], "caution": "Some of these results are doubtful; see the notes after them.", "structure": {"cell": {"a": 8.153, "b": 5.19, "c": 7.867, "beta": 95.31}, "sites": [["K", "2a", 0, 0, 0], ["Fe", "2c", 0, 0, 0.5], ["S", "4i", 0.372, 0, 0.7025], ["O", "4i", 0.2398, 0, 0.5605], ["O", "4i", 0.3128, 0, 0.8702], ["O", "8j", 0.0232, 0.2676, 0.317]], "relaxed_in": "r²SCAN+U (U = 2.5 eV on Fe)", "starting_structure": "a measured one from the Crystallography Open Database"}, "values": {"conductivity_W_per_m_K": null}, "ground_state": {"method": "r²SCAN+U", "program": "dft", "energy_above_hull_meV_per_atom": 0, "magnetic_order": "antiferromagnetic"}, "notes_on_the_results": {"notes": ["The conductivity isn't settled, since the fitted force constants give imaginary phonons, among them one of 23i cm⁻¹ at q = (1, 0, 1/2) (in the Brillouin zone of C2/m), with 68% of its kinetic energy on O (56% on O3 and 10% on O2) and 30% on K, so the crystal may be unstable at 0 K in this method, though the error from the fit or the k-points can be as large in a soft mode.", "With the imaginary modes simply left out, phono3py gives 1.6 W/(m K) at 300 K, as a mean over directions, with principal values from 0.78 to 2.4. That is by relaxation times and tunnelling, and without four-phonon scattering. It may be far off, and counts as no value. In our test in DFT, five real crystals with modes of up to 110i cm⁻¹ came out at 0.3 to 1.9 times their measured conductivities.", "The forces are those of the antiferromagnetic state that was calculated, at 0 K. Its spins then have less symmetry than the crystal, so the fit averages the force constants over their domains, and misses the harmonic forces by 0.4%. Heat that the spins carry is left out, and so is their scattering of phonons. That scattering would lower the lattice's part, above all where the spins are disordered. In our test at 300 K, MnF₂, MnO and MnTe, and NiO and Fe₂O₃ with a U, came out at 0.7 to 1.4 times their measured conductivities, but Cr₂O₃ at 3.4 times.", "In its harmonic spectrum, by frozen waves, a mode at Γ or on the zone's boundary is too soft, beside the calculation's noise, to be sure of its frequency or that it's real."]}, "run_times": {"this_property": ["Drawing of randomly displaced supercells: 2 s on 4 vCPUs (AMD EPYC).", "r²SCAN+U single point, 62 runs (spin-polarised): from 11 s (72 atoms, 3 k-points) to 44 s (120 atoms, 4 k-points) on 16 vCPUs (AMD EPYC), summing to 24 min.", "PBEsol+U single point, 2 runs (24 atoms, spin-polarised): 8 s (32 k-points) and 16 s (120 k-points) on 16 vCPUs (AMD EPYC).", "PBEsol+U relaxation (24 atoms, 32 k-points, spin-polarised, 7 steps): 15 s on 16 vCPUs (AMD EPYC).", "PBEsol+U single point with band energies, 2 runs (24 atoms, 120 k-points, spin-polarised): 36 s (bands at 132 k-points) and 36 s (bands at 77 k-points) on 16 vCPUs (AMD EPYC).", "PBEsol+U DFPT permittivity and Born charges with their ground state (24 atoms, 48 k-points, further k-points of its own for the field's response, spin-polarised): 95 s on 16 vCPUs (AMD EPYC).", "phono3py, harmonic phonons, after a fit of force constants to given forces (12 atoms, 630 q-points): 65 s on 16 vCPUs (Intel Xeon).", "phono3py, phonon Boltzmann transport by relaxation times with three-phonon scattering, after a fit of force constants to given forces (12 atoms, 630 q-points): 5.2 min on 16 vCPUs (AMD EPYC).", "Together these used 9.1 vCPU-hours."]}}